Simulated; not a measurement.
{"formula": "Cs3Sb2Br9", "space_group": "P-3m1", "property": "large polarons", "method": {"name": "r²SCAN+rVV10, by Fröhlich's model and Feynman's solution of it, from the band masses, the Born charges and the vibrations at Γ, with the response to a field in r²SCAN", "program": "dft", "known_error": "In our tests on six simple semiconductors and halides, the electrons' coupling lay within 20% of the value that follows from measurements in five (listed by Devreese, arXiv:cond-mat/0004497) and was half of it in CuCl (whose measured phonon we took from memory), and holes, edges of d or f bands and compounds of Pb, Bi or Po weren't tested."}, "notes": ["Spin–orbit coupling is left out. Where an edge is made of the levels of Sb or Br, other than s levels, it can change that carrier's mass severalfold, and the other values change with the mass.", "Masses are in electron masses, at the polar phonons' energy from each band edge, and α is the Fröhlich coupling. The model leaves out short-range forces, which can trap a carrier whatever its α.", "Here k is in the reciprocal vectors of the cell that is given.", "The remaining notes are on the crystal's structure and ground state.", "The gap of a halide in r²SCAN+rVV10 is typically 25 to 35% too narrow, by our tests.", "With spin–orbit coupling a gap in r²SCAN+rVV10 is usually too narrow, so it needn't be nearer the real one than the gap without."], "structure": {"cell": {"a": 7.829, "c": 9.668}, "sites": [["Cs", "1a", 0, 0, 0], ["Cs", "2d", "1/3", "2/3", 0.3305], ["Sb", "2d", "1/3", "2/3", 0.8087], ["Br", "3e", 0.5, 0, 0], ["Br", "6i", 0.1676, 0.8324, 0.6602]], "relaxed_in": "r²SCAN+rVV10", "starting_structure": "a measured one from the Crystallography Open Database"}, "values": {"electron_frohlich_coupling": null, "electron_polaron_binding_meV": null, "electron_polaron_mass_m_e": null, "hole_frohlich_coupling": 5.48, "hole_polaron_binding_meV": 104, "hole_polaron_mass_m_e": null, "mean_longitudinal_polar_phonon_meV": 17}, "ground_state": {"method": "r²SCAN+rVV10", "program": "dft", "energy_above_hull_meV_per_atom": 0, "magnetic_order": "none"}, "notes_on_the_results": {"notes": ["ε∞ is 4.27 and ε₀ is 11.0, and 1/ε∞ − 1/ε₀, as a mean over directions, is 0.143. The longitudinal polar modes that screen most lie between 7 and 26 meV. One mean stands for them only roughly.", "Electrons, at Γ: the conductivity mass is 0.31, and α uses ⟨√m⟩² = 0.35. Summed over the polar modes, α is 2.49, and with a mean phonon of 17 meV the length √(ħ/2mω) is 24.9 Å. The polaron is bound by 44.7 meV, and its mass is 0.51. The conductivity mass and the polaron's mass are unsure, since they depend on how the band is interpolated and averaged between the calculated directions. None of these numbers for the electrons counts as a value, since their band is so far from a parabola that the conductivity mass may be far too light, and since in r²SCAN+rVV10 another valley at a point near k = (0, 0.24, 0.36), or a flat stretch of the band, lies within 0.05 eV of their edge, and the model leaves that out.", "Holes, at Γ: the conductivity mass is 0.90, and α uses ⟨√m⟩² = 1.7. Summed over the polar modes, α is 5.48, and with a mean phonon of 17 meV the length √(ħ/2mω) is 11.3 Å. The polaron is bound by 104 meV, and its mass is 10. With the band's anisotropy, the coupling adds to the polaron's mass, to first order, as α = 8.82 would in a round band. By direction and band, the masses run from about 0.32 to 5.2 or more, so one mass stands for them only roughly. The polaron's mass counts as no value, since at so strong a coupling it rises steeply with any error in α, and the carrier may trap itself.", "Each band within 0.12 eV of an edge is calculated out to 0.4 Å⁻¹ from it, and interpolated smoothly between the calculated directions. The conductivity mass is from the carriers' mean squared speed in those bands, by Boltzmann's weights. Their kT is set to two fifths of the phonons' energy, so that a parabolic band's current would be carried at that energy.", "For the coupling and the range of masses, a band is taken as a parabola in each direction, which understates α and the polaron's mass where it flattens further out. Where it doesn't reach the phonons' energy, the parabola is fitted where it comes nearest to that, and is rough. In the coupling, a split-off band counts by its Boltzmann factor at 300 K, or is left out if it's over 0.04 eV away and flat in some direction. A polaron's mass is the conductivity mass times the factor that Feynman's whole solution gives for the ellipsoid that best fits its band."]}, "run_times": {"this_property": ["r²SCAN+rVV10 finite-difference Γ-point phonons with their ground state (14 atoms, 36 k-points): 34 s on 16 vCPUs (AMD EPYC).", "r²SCAN DFPT permittivity and Born charges with their ground state (14 atoms, 36 k-points, further k-points of its own for the field's response): 20 s on 16 vCPUs (AMD EPYC).", "r²SCAN+rVV10 single point with band energies (14 atoms, 18 k-points, bands at 56 k-points): 17 s on 16 vCPUs (Intel Xeon).", "r²SCAN+rVV10 single point with band energies, 2 runs (14 atoms, 18 k-points): 10 s (bands at 5 k-points) and 13 s (bands at 12 k-points) on 4 vCPUs (AMD EPYC).", "Together these used 20 vCPU-minutes."]}}